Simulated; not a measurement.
{"formula": "Li2PbThBr8", "space_group": "P-1", "property": "effective masses", "method": {"name": "r²SCAN+rVV10 without spin–orbit coupling or phonons, as the bare bands' conductivity masses, averaged over each edge's carriers at 300 K", "program": "The DFT code and BoltzTraP2 26.3.1", "known_error": "We have no test on the bands of thorium, whose masses depend strongly on the functional."}, "notes": ["A carrier's mass is the harmonic mean over directions.", "The distance to the next band is the least at one k-point, among the states within 0.1 eV of the edge.", "Values are capped at 50 mₑ. A heavier mass is only rough, and the interpolation's noise can make it far too light.", "In reality an actinide's 5f bands are much changed by spin–orbit coupling and by correlation, which are left out, so the figures for any edge that is made of them are only a rough guide.", "Coordinates of k are in the reciprocal axes of the conventional cell.", "The remaining notes are on the crystal's structure and ground state.", "Without spin–orbit coupling, the gap in r²SCAN+rVV10 of a halide of Tl or Pb is typically about 10% too narrow.", "With spin–orbit coupling a gap in r²SCAN+rVV10 is usually too narrow, so it needn't be nearer the real one than the gap without."], "caution": "Some of these results are doubtful; see the notes after them.", "structure": {"cell": {"a": 6.798, "b": 6.943, "c": 8.836, "alpha": 72.11, "beta": 89.98, "gamma": 78.42}, "sites": [["Li", "2i", 0.4588, 0.3546, 0.1726], ["Pb", "1a", 0, 0, 0], ["Th", "1b", 0, 0, 0.5], ["Br", "2i", 0.1199, 0.2404, 0.6771], ["Br", "2i", 0.0981, 0.2678, 0.1993], ["Br", "2i", 0.3883, 0.7491, 0.5466], ["Br", "2i", 0.4135, 0.7389, 0.0649]], "relaxed_in": "r²SCAN+rVV10", "starting_structure": "a calculated one from the Alexandria database"}, "values": {"electron_mass_mₑ": 2.4, "electron_masses_by_direction_mₑ": {"along c": 0.86, "at 14° from the normal to the ac plane": 13, "at 2° from the normal to the bc plane": "over 50"}, "electron_density_of_states_mass_mₑ": 6.3, "effective_density_of_conduction_states_at_300_K_per_cm3": 4e+20, "conduction_bottom_at": "Γ", "distance_to_the_next_conduction_band_eV": 0.05, "hole_mass_mₑ": 2.0, "hole_masses_by_direction_mₑ": {"along c": 1.1, "at 13° from a": 2.3, "at 13° from the normal to the ac plane": 7.2}, "hole_density_of_states_mass_mₑ": 2.3, "effective_density_of_valence_states_at_300_K_per_cm3": 8.5e+19, "valence_top_at": "zone-boundary point k = (0, 0, 0.5)", "distance_to_the_next_valence_band_eV": 0.28}, "ground_state": {"method": "r²SCAN+rVV10", "program": "dft", "energy_above_hull_meV_per_atom": 58, "magnetic_order": "none"}, "notes_on_the_results": {"notes": ["Electrons, whose edge lies at Γ: 0.86 mₑ along c, 13.3 at 14° from the normal to the ac plane and 68 at 2° from the normal to the bc plane, with a harmonic mean of 2.38. Their density-of-states mass, with all bands and valleys, is 6.34 mₑ. At the edge's own wavevector, the next band lies 0.17 eV higher. Among the states within 0.1 eV of the edge, that vertical distance falls to about 0.05 eV.", "HSE06 puts the conduction bottom near k = (0.01, 0.14, −0.01), so the electrons' masses may differ from these.", "With spin–orbit coupling the conduction bottom is at a point near k = (0.08, −0.31, 0.04), so the electrons' masses may differ from these."]}, "run_times": {"this_property": ["r²SCAN+rVV10 single point with band energies, 5 runs (12 atoms, 24 k-points): from 7 s (bands at 74 k-points) to 35 s (bands at 301 k-points) on 16 vCPUs, summing to 1.7 min.", "r²SCAN+rVV10 single point with band energies (12 atoms, 24 k-points, bands at 1 k-point): 13 s on 4 vCPUs (Intel Xeon).", "BoltzTraP2, band interpolation and Boltzmann transport (12 atoms, 9 bands, 606 irreducible k-points): 8 s on 4 vCPUs (AMD EPYC).", "Together these used 29 vCPU-minutes."]}}